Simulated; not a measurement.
{"formula": "Ca2BN2Cl", "space_group": "Pnma", "property": "Seebeck coefficient against doping and temperature", "of": {"carriers": "electrons"}, "method": {"name": "Boltzmann equation at a constant relaxation time, on HSE06's bands with spin–orbit coupling, as our own script fitted them to its levels and r²SCAN's", "program": "The DFT code and BoltzTraP2 26.3.1", "known_error": "In our only tests with gaps over 1 eV in r²SCAN, on three oxides and TiCoSb, whose gaps reach 2.2 eV, it fell short of all 14 measured coefficients, typically by a third. Our checks add no k-points between the lines that a note describes, so a value can occasionally be off by several times what they show, above all where many bands cross near an edge, as in a supercell."}, "notes": ["Each mass is that of one parabolic band with as many electrons and the same conductivity or Seebeck coefficient.", "The values without an axis are for grains of all orientations side by side.", "While one sign of carrier conducts, the coefficient depends on how the relaxation time changes with energy, and not on its length. The second set of values has scattering in proportion to the density of states, which in doped crystals missed measurements by more, nearly always falling short, and sometimes had the wrong sign.", "The highest power factor is sought among the dopings of 10¹⁷ to 10²¹ per cm³ that give the coefficient the carriers' own sign, and leave the Fermi level within 0.5 eV of the gap.", "Doping only moves the Fermi level in the static crystal's bands, which is crude at 10²¹ per cm³. Phonon drag and polarons are left out, and whether the crystal can be so doped or so heated isn't calculated.", "The remaining notes are on the crystal's structure and ground state.", "The gap in r²SCAN is typically 20 to 30% too narrow, by our tests."], "structure": {"cell": {"a": 11.639, "b": 3.889, "c": 8.989}, "sites": [["Ca", "4c", 0.0898, 0.25, 0.1091], ["Ca", "4c", 0.17, 0.25, 0.5502], ["B", "4c", 0.3346, 0.25, 0.3185], ["N", "4c", 0.2871, 0.25, 0.1837], ["N", "4c", 0.3775, 0.25, 0.4575], ["Cl", "4c", 0.4387, 0.25, 0.8471]], "relaxed_in": "r²SCAN", "starting_structure": "a measured one from the Crystallography Open Database"}, "values": {"net_doping_per_cm3": [1e+18, 1e+19, 1e+20, 1e+21], "seebeck_coefficient_microvolt_per_K": {"300 K": [-386, -197, -61, null], "600 K": [-477, -282, -114, null], "900 K": [-533, -337, -158, null]}, "seebeck_coefficient_with_scattering_by_density_of_states_microvolt_per_K": {"300 K": [-342, -157, -36, null], "600 K": [-428, -235, -76, null], "900 K": [-480, -284, -110, null]}, "seebeck_coefficient_by_axis_microvolt_per_K": {"a": {"300 K": [null, null, -61, null], "600 K": [-477, -282, -114, null], "900 K": [-533, -336, -157, null]}, "b": {"300 K": [-387, -198, -61, null], "600 K": [-478, -283, -115, null], "900 K": [-535, -339, -160, null]}, "c": {"300 K": [-386, -197, -59, null], "600 K": [-476, -281, -113, null], "900 K": [-532, -335, -156, null]}}, "conductivity_over_relaxation_time_1e18_per_ohm_m_s": {"300 K": [0.064, 0.64, 5.9, null], "600 K": [0.062, 0.61, 5.8, null], "900 K": [0.059, 0.59, 5.6, null]}, "conductivity_over_relaxation_time_by_axis_1e18_per_ohm_m_s": {"a": {"300 K": [null, null, 5.9, null], "600 K": [0.061, 0.61, 5.8, null], "900 K": [0.059, 0.58, 5.6, null]}, "b": {"300 K": [0.075, 0.75, 7.0, null], "600 K": [0.073, 0.72, 6.9, null], "900 K": [0.07, 0.7, 6.7, null]}, "c": {"300 K": [0.053, 0.53, 4.9, null], "600 K": [0.051, 0.51, 4.8, null], "900 K": [0.049, 0.48, 4.6, null]}}, "fermi_level_above_the_conduction_band_bottom_eV": {"300 K": [-0.05, 0.02, 0.17, null], "600 K": [-0.16, -0.03, 0.16, null], "900 K": [-0.29, -0.1, 0.13, null]}, "conductivity_mass_in_electron_masses": {"300 K": [0.44, 0.44, 0.47, null], "600 K": [0.46, 0.46, 0.48, null], "900 K": [0.48, 0.48, 0.5, null]}, "seebeck_mass_in_electron_masses": {"300 K": [0.43, 0.44, 0.45, null], "600 K": [0.44, 0.44, 0.46, null], "900 K": [0.45, 0.46, 0.47, null]}, "highest_power_factor_over_relaxation_time_1e10_W_per_m_K2_s": {"300 K": 2.7, "600 K": 7.6, "900 K": null}, "doping_at_that_power_factor_per_cm3": {"300 K": 2e+19, "600 K": 8e+19, "900 K": null}, "seebeck_coefficient_at_that_power_factor_microvolt_per_K": {"300 K": -136, "600 K": -130, "900 K": null}, "with_a_coefficient_of_at_least_100_microvolt_per_K": {"highest_power_factor_over_relaxation_time_1e10_W_per_m_K2_s": {"900 K": 15}, "doping_at_that_power_factor_per_cm3": {"900 K": 2e+20}, "seebeck_coefficient_at_that_power_factor_microvolt_per_K": {"900 K": -107}}, "gap_of_these_bands_eV": 4.56}, "ground_state": {"method": "r²SCAN", "program": "dft", "energy_above_hull_meV_per_atom": 0, "magnetic_order": "none"}, "notes_on_the_results": {"notes": ["The bands are r²SCAN's, corrected by a fit to HSE06's own levels at 38 k-points. Near the edges the fit misses a point that is left out of it by about 3 meV, on average.", "The bands have a gap of 4.56 eV, against a gap of 3.89 eV in r²SCAN with spin–orbit coupling.", "Within 0.3 eV of their bottom, the conduction bands have minima at Γ (one valley).", "The sums count the calculated bands' states within 1.2 eV of the band edges, with BoltzTraP2's limit on the Fermi function's argument (fd._FD_XMAX) set to 60. For the second set, our script finds the mean squared velocity at each energy in bins of 0.005 meV, on up to eight randomly shifted k-meshes.", "BoltzTraP2 interpolated the bands from 326 k-points that symmetry leaves distinct, and misses further points near the edges by about 1 meV. The crystal's lattice planes lie up to 11.6 Å apart, so each k-point near a band edge was put on a line of 12 across the zone, at right angles to those planes. As a check, the sums were repeated with lines of half as many, and with a Fourier series that is smoother from one line to the next, each time with other random shifts. That changes the given tables of Seebeck coefficients and conductivities by 4% or less, with a coefficient's size taken as at least 86 μV/K and at most 500. Any that it changes by over 5%, or doesn't give, is null, as is an axis's coefficient wherever its conductivity is. So is any mass or power factor that rests on one, or itself changes by over 10%, or whose best doping isn't settled.", "A Seebeck coefficient is also null where the Fermi level would lie over 0.5 eV beyond the gap, which wasn't calculated."]}, "run_times": {"this_property": ["r²SCAN+SOC single point with band energies, 6 runs (24 atoms, 24 k-points): from 18 s (bands at 14 k-points) to 75 s (bands at 28 k-points) on 16 vCPUs, summing to 5.2 min.", "Gaussian-process model of a hybrid's correction to the bands, 3 runs: 1 to 2 s each on 4 vCPUs (AMD EPYC), summing to 4 s.", "HSE06+SOC single point with band energies, 3 runs (24 atoms, 12 k-points, light settings): from 80 s (bands at 12 k-points) to 4.3 min (bands at 9 k-points) on 32 vCPUs, summing to 8.2 min.", "r²SCAN+SOC single point with band energies, 3 runs (24 atoms, 24 k-points): from 2.3 min (bands at 68 k-points) to 8.5 min (bands at 69 k-points) on 16 vCPUs (Intel Xeon), summing to 13 min.", "BoltzTraP2, band interpolation and Boltzmann transport, 3 runs (24 atoms, 12 bands): from 12 s (190 irreducible k-points) to 15 s (326 irreducible k-points) on 4 vCPUs (AMD EPYC), summing to 41 s.", "BoltzTraP2, band interpolation and search for valleys (24 atoms, 12 bands, 127 irreducible k-points): 2 s on 4 vCPUs (AMD EPYC).", "Together these used 9.3 vCPU-hours."]}}